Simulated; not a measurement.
{"title": "Br* + H* → HBr(g), at two neighbouring rebonded atoms at a step's foot (Ge–Br and Ge–H) on otherwise H-covered Si(001)-2×1 with rebonded SB steps", "sort": "recombinative desorption", "process": "epitaxy on Si from the vapour, or its doping, pretreatment or contamination", "equation": "Br* + H* → HBr(g)", "surface": "H-covered Si(001)-2×1 with rebonded SB steps: a strip of the top layer, three dimers long, that repeats every eight surface spacings. The steps cross its dimer rows, and the lower terrace's first atoms are bonded to their edges. Each dangling bond bears H, except at the reacting site. The site is two neighbouring rebonded atoms at a step's foot (Ge and Ge), of which the first bears Br and the second H. In the equation, * marks a group on the surface.", "series": [{"series": "recombinative desorption, as the face changes (reaction: Br* + H* → HBr(g); crystal: Si; cover of the other sites: H; site's atoms: Ge and Ge)", "what_changes": "the face", "here": "(001)-2×1 with rebonded SB steps, at two neighbouring rebonded atoms at a step's foot (Ge–Br and Ge–H)"}, {"series": "recombinative desorption, as the reaction changes (crystal: Si; face: (001)-2×1 with rebonded SB steps; cover of the other sites: H; site: two neighbouring rebonded atoms at a step's foot; site's atoms: Ge and Ge)", "what_changes": "the reaction", "here": "Br* + H* → HBr(g), at two neighbouring rebonded atoms at a step's foot (Ge–Br and Ge–H)"}, {"series": "recombinative desorption, as the site's atoms change (reaction: Br* + H* → HBr(g); crystal: Si; face: (001)-2×1 with rebonded SB steps; cover of the other sites: H; site: two neighbouring rebonded atoms at a step's foot)", "what_changes": "the site's atoms", "here": "at two neighbouring rebonded atoms at a step's foot (Ge–Br and Ge–H)"}, {"series": "recombinative desorption, as the cover of the other sites changes (reaction: Br* + H* → HBr(g); crystal: Si; face: (001)-2×1 with rebonded SB steps; at two neighbouring rebonded atoms at a step's foot (Ge–Br and Ge–H))", "what_changes": "the cover of the other sites", "here": "H"}, {"series": "recombinative desorption, as the site changes (reaction: Br* + H* → HBr(g); crystal: Si; face: (001)-2×1 with rebonded SB steps; cover of the other sites: H; site's atoms: Ge and Ge)", "what_changes": "the site", "here": "at two neighbouring rebonded atoms at a step's foot (Ge–Br and Ge–H)"}], "method": {"slab": "The slab has 7 atomic layers, and was built at the bulk's r²SCAN+rVV10 lattice constants. Its lowest two layers are held, as is the underside's ending of H. The top's reconstruction and cover were chosen, and weren't tested against others. For this record DFT relaxed all but the 128 held atoms of the slab's 296 (Ge₂Si₂₀₂H₉₁Br), in a periodic cell of 15.37 by 30.75 Å at 90° (4.73 nm²) that is 22.5 Å high.", "dft": "Plane-wave PAW DFT in our DFT code, with a cutoff of 510 eV (around which the plane waves fade out), the single k-point (0.25, 0.25), Gaussian smearing of 0.02 eV and a dipole correction. Each gas is one molecule in a box, at the same cutoff. Structures were converged on r²SCAN+rVV10's own forces, to 0.03 eV/Å unless a doubt says otherwise, by our optimiser, in which a learned potential only chooses the next point. Each energy is then a single point with a search for lower electronic states, magnetic ones included. The values in HSE06-D3(BJ), rev-vdW-DF2 and RPBE are such single points on r²SCAN+rVV10's structures, and not those methods' own minima or saddles. RPBE has no dispersion term, so can put a state that dispersion binds, as it does a large adsorbed molecule, far too high.", "search": "Paths were searched with the potential PET-MAD (PET-MAD-S 1.6, learned from r²SCAN without spin), with D3(BJ) added. From 1 choice of reacting atoms it relaxed 80 poses with the bonds half made, tried to climb from 1 of them to saddles, and drove the bonds from 10 other starts, and found 10 paths, repeats included. One of the lowest paths was then tried in DFT. A lower path, or another reaction altogether, may exist.", "zero_point_terms": "They are harmonic, from the vibrations of 9 atoms at and around the reacting bonds, with all the others held. Each is for r²SCAN+rVV10's own states, and needn't suit a method whose value is between others."}, "known_errors": ["This sort of step missed our check against measurements. Against 6 measured barriers to the desorption of H₂ from Si, Ge and diamond, and of HCl and HBr from Ge, with zero-point terms added and the lowest of our mechanisms for each, r²SCAN+rVV10 was off by 0.33 eV on average (15% of their mean size), and too high in 4. On the same structures the error was 0.34 eV (15%) in HSE06-D3(BJ), 0.43 eV (19%) in rev-vdW-DF2, 0.49 eV (21%) in RPBE. Of 8 differences over 0.3 eV between those cases, r²SCAN+rVV10 had the right sign in 8, and was off by 0.63 eV (39%) on average. Most of the references rest on desorption peaks with an assumed prefactor, and are uncertain by about 15%. The largest misses, on diamond, are each for one mechanism. ", "In 94 random steps of this kind, a second search with two to four times the tries found a path more than 0.1 eV lower, or one with no barrier, in 6, where barriers averaged 1.0 eV. Six slower ones hadn't ended, and neither search can find a mechanism that wasn't among its routes.", "On our structures, mostly of non-metals, VASP's single points repeated 133 of r²SCAN+rVV10's barriers to 0.008 eV on average (1% of their mean size), and 159 reaction energies to 0.012 eV (1%). A finer k-mesh moved such values by under 0.01 eV on average (under 1%), and by 0.17 eV at most.", "Energies are electronic ones, extrapolated to no smearing, with no zero-point, thermal or entropy terms and no spin–orbit coupling. They hold for this slab and coverage, and the slab's size wasn't varied for this case."], "doubts": ["Some of these results are doubtful; see the notes after them."], "reacting_bonds": {"site_and_mechanism": "the two groups join and leave", "bonds_to_form": ["Br296–H295"], "bonds_to_break": ["Ge24–H295"], "bonds_free_to_break_or_stay": ["Ge23–Br296"]}, "outcome": "No saddle was found. The atoms were dragged into the product's bonding, and fell out of it when they were let go. So as far as it was followed, the step needs only the rise to the products apart. The rest of the way to the gas wasn't calculated.", "values": [{"quantity": "rise with no saddle", "definition": "The energy of the products apart less that of the surface before the step. r²SCAN+rVV10 found no saddle on the way. The other methods didn't test for one.", "eV": {"r²SCAN+rVV10": 2.56, "HSE06-D3(BJ)": 2.62, "rev-vdW-DF2": 2.4, "RPBE": 2.06}, "agreement": "The slab's 3 methods with dispersion span 0.22 eV, or 9% of r²SCAN+rVV10's value.", "zero_point_term_to_add_eV": {"r²SCAN+rVV10": -0.07}}, {"quantity": "reaction energy", "definition": "The energy of the products apart less that of the surface before the step. It's negative where the step releases energy. The surface after is the lowest of 3 relaxed forms.", "eV": {"r²SCAN+rVV10": 2.56, "HSE06-D3(BJ)": 2.62, "rev-vdW-DF2": 2.4, "RPBE": 2.06}, "agreement": "The slab's 3 methods with dispersion agree on the sign, and span 0.22 eV, or 9% of r²SCAN+rVV10's value. RPBE, without dispersion, has the same sign as r²SCAN+rVV10.", "zero_point_term_to_add_eV": {"r²SCAN+rVV10": -0.07}}], "states": {"about": "All of these are r²SCAN+rVV10's, unless a key names another method. An atom's number is its place in the cell, and a bonded neighbour is any atom within about 1.3 times the sum of the covalent radii, which at a saddle can be a mere contact. Energies count from the surface before the step, with any arriving gas far away. Stiff vibrations are the harmonic ones above 1300 cm⁻¹, of the atoms around the reacting bonds alone. Bader's charges are left out where their basins were doubtful, and on a slab with covalent bonds between like atoms, where their signs can mislead. Löwdin's are on another scale, and are too positive by the electrons that their orbitals miss, as their mean shows. Atoms' moments are Hirshfeld's. A slab's gap and edges are those of the whole thin slab at its k-points, surface states and underside included, so they aren't the material's own. Those points omit Γ, so they can overstate even the slab's gap, and serve only to compare states. Where a molecule has no bound empty level, its LUMO is a state of its box. The dipole is the whole cell's, and is positive where its positive end is on top.", "in_order": [{"state": "the surface before the step", "is": "a minimum", "energy_eV": 0.0, "lengths_Å": {"Br296–H295": 3.85, "Ge24–H295": 1.54, "Ge23–Br296": 2.35}, "stiff_vibrations_per_cm": [2070], "bonded_neighbours_Å": {"Ge23": "Br296 2.35, Si55 2.42, Si54 2.43, Si27 2.56", "Ge24": "H295 1.54, Si55 2.42, Si56 2.43, Si28 2.55", "H295": "Ge24 1.54", "Br296": "Ge23 2.35"}, "loewdin_charges_e": {"Ge23": 0.2, "Ge24": 0.06, "H295": -0.01, "Br296": -0.23, "mean of all atoms": 0.04}, "gap_eV": {"r²SCAN+rVV10": 1.42, "HSE06-D3(BJ)": 1.85}, "band_edges_from_the_vacuum_eV": {"r²SCAN+rVV10": {"highest_filled": -5.37, "lowest_empty": -3.95}, "HSE06-D3(BJ)": {"highest_filled": -5.6, "lowest_empty": -3.75}}, "dipole_e_Å": 0.26}, {"state": "the path's start", "is": "a minimum", "energy_eV": 0.0, "lengths_Å": {"Br296–H295": 3.84, "Ge24–H295": 1.54, "Ge23–Br296": 2.35}}, {"state": "the path's end", "is": "no minimum, but the point to which the atoms were dragged", "energy_eV": 2.43, "lengths_Å": {"Br296–H295": 1.42, "Ge24–H295": 3.61, "Ge23–Br296": 4.02}}, {"state": "the surface after the step", "is": "a minimum", "bonded_neighbours_Å": {"Ge23": "Si55 2.43, Si54 2.44, Si27 2.58", "Ge24": "Si55 2.43, Si56 2.44, Si28 2.58"}, "loewdin_charges_e": {"Ge23": -0.03, "Ge24": -0.03, "mean of all atoms": 0.04}, "moments_muB": {"cell": 0.0, "Ge23": 0.52, "Ge24": -0.52}, "gap_eV": {"r²SCAN+rVV10": 1.04, "HSE06-D3(BJ)": 1.38}, "band_edges_from_the_vacuum_eV": {"r²SCAN+rVV10": {"highest_filled": -5.08, "lowest_empty": -4.03}, "HSE06-D3(BJ)": {"highest_filled": -5.24, "lowest_empty": -3.86}}, "dipole_e_Å": 0.46}, {"state": "the leaving gas", "is": "a molecule of HBr", "lengths_Å": {"Br296–H295": 1.42}, "stiff_vibrations_per_cm": [2638], "bonded_neighbours_Å": {"H295": "Br296 1.42", "Br296": "H295 1.42"}, "loewdin_charges_e": {"H295": 0.22, "Br296": -0.14, "mean of all atoms": 0.04}, "homo_lumo_gap_eV": {"r²SCAN+rVV10": 6.8, "HSE06-D3(BJ)": 7.31}}]}, "structures": {"about": "Positions in Å of the reacting groups and the atoms that hold them, with the vacuum along +z. The slab is periodic in its plane, so two bonded atoms may be printed a cell apart. The minima and saddles are r²SCAN+rVV10's.", "the path's start": "Ge23 7.70 10.64 13.72; Ge24 11.52 10.62 13.79; Si27 7.75 13.20 13.58; Si28 11.47 13.17 13.58; Si54 5.71 9.86 12.54; Si55 9.63 9.82 12.51; Si56 13.48 9.87 12.55; H295 11.50 10.10 15.23; Br296 7.73 9.80 15.91", "the surface after the step": "Ge23 7.69 10.62 13.77; Ge24 11.53 10.62 13.77; Si27 7.75 13.20 13.58; Si28 11.47 13.20 13.58; Si54 5.73 9.86 12.54; Si55 9.61 9.80 12.53; Si56 13.49 9.86 12.54"}, "notes_on_the_results": {"doubts": ["A further relaxation, which began with an unpaired electron on each lone dangling bond, lowered the surface after the step by 0.11 eV in r²SCAN+rVV10, and the values use that form. The way to it wasn't calculated, and any other state with two such bonds may be too high by about as much."]}, "run_times": ["relaxations with the learned potential PET-MAD and D3(BJ) (296 atoms): 48 s on 8 vCPUs (Intel Xeon).", "search for the step's paths with the learned potential PET-MAD and D3(BJ) (296 atoms): 961 s on 16 vCPUs (Intel Xeon).", "r²SCAN+rVV10 relaxation in our DFT code, with the learned potential PET-MAD choosing the steps, 7 runs (294 to 296 atoms): 183 to 1,561 s each on 16 vCPUs (AMD EPYC, Intel Xeon).", "a run of our DFT code that needed more memory, 9 runs (294 to 296 atoms): 221 to 1,196 s each on 16 vCPUs (AMD EPYC, Intel Xeon).", "r²SCAN+rVV10 single point in our DFT code, with a search for lower electronic states, 7 runs (294 to 296 atoms): 145 to 2,025 s each on 32 vCPUs (AMD EPYC, AMD EPYC 9755, Intel Xeon).", "r²SCAN+rVV10 search for saddles and their ends in our DFT code, with the learned potential PET-MAD choosing the steps (296 atoms): 12,148 s on 16 vCPUs (Intel Xeon).", "r²SCAN+rVV10 single point in our DFT code, with a search for lower electronic states, 2 runs (294 to 296 atoms): 434 to 991 s each on 16 vCPUs (AMD EPYC).", "r²SCAN+rVV10 relaxation of a molecule in our DFT code, with the learned potential PET-MAD choosing the steps (2 atoms): 15 s on 8 vCPUs (AMD EPYC).", "r²SCAN+rVV10 single point of a molecule in our DFT code, with a search for lower electronic states (2 atoms): 23 s on 8 vCPUs (AMD EPYC).", "rev-vdW-DF2 single point of a molecule in our DFT code, with a search for lower electronic states (2 atoms): 13 s on 8 vCPUs (AMD EPYC 9755).", "RPBE single point of a molecule in our DFT code, with a search for lower electronic states (2 atoms): 7 s on 8 vCPUs (AMD EPYC 9755).", "HSE06-D3(BJ) single point of a molecule in our DFT code, with a search for lower electronic states (2 atoms): 15 s on 8 vCPUs (AMD EPYC 9755).", "rev-vdW-DF2 single point in our DFT code, with a search for lower electronic states, 2 runs (294 to 296 atoms): 214 to 400 s each on 32 vCPUs (AMD EPYC 9755, Intel Xeon).", "RPBE single point in our DFT code, with a search for lower electronic states, 2 runs (294 to 296 atoms): 338 to 512 s each on 16 vCPUs (Intel Xeon).", "HSE06-D3(BJ) single point in our DFT code, with a search for lower electronic states, 2 runs (294 to 296 atoms): 45 to 49 s each on one H100.", "r²SCAN+rVV10 force constants by finite differences in our DFT code, 2 runs (294 to 296 atoms): 1,737 to 10,491 s each on 16 vCPUs (AMD EPYC, AMD EPYC 9755).", "r²SCAN+rVV10 force constants by finite differences in our DFT code (2 atoms): 30 s on 8 vCPUs (AMD EPYC 9755)."]}